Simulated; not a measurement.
{"formula": "La4NS3Cl3", "space_group": "P6_3mc", "property": "second-order optical susceptibility", "method": {"name": "r²SCAN perturbation theory to third order, for the electrons at low frequency with the ions held", "program": "The DFT code, with our own scripts for the figures over directions", "known_error": "In our tests on 17 crystals with gaps over 1.5 eV in r²SCAN, a main entry was typically 15% from the one measured with infrared light and at worst 3 times it, in NaNO₂, and small entries were far rougher."}, "notes": ["The response has local fields but no excitons, and keeps r²SCAN's own gap, which is about 3.4 eV on its k-mesh, though a mesh can miss the band edges.", "d is half of χ⁽²⁾, in Voigt's notation with x along a and z along c. Symmetry, and Kleinman's at low frequency, gives the entries that aren't listed, and all change sign in the inverted crystal.", "A powder's d is Kurtz and Perry's root mean square over orientations, which ignores phase matching. The largest d is a size, without its sign.", "The remaining notes are on the crystal's structure and ground state.", "The gap in r²SCAN is typically 20 to 30% too narrow, by our tests."], "structure": {"cell": {"a": 9.456, "c": 7.032}, "sites": [["La", "2b", "1/3", "2/3", 0], ["La", "6c", 0.2011, 0.7989, 0.4583], ["N", "2b", "1/3", "2/3", 0.3443], ["S", "6c", 0.4685, 0.5315, 0.7392], ["Cl", "6c", 0.1312, 0.8688, 0.0673]], "relaxed_in": "r²SCAN", "starting_structure": "a calculated one from the Materials Project"}, "values": {"powder_d_pm_per_V": 3.53, "largest_d_with_pump_and_harmonic_polarised_alike_pm_per_V": 8.51, "light_polarised_for_that_d": "along c", "d_pm_per_V": {"d33": 8.51, "d31": -1.83}, "refractive_indices_for_light_polarised": {"across c": 2.25, "along c": 2.324}, "miller_ratio_pm_per_V": 0.049}, "ground_state": {"method": "r²SCAN", "program": "dft", "energy_above_hull_meV_per_atom": 0, "magnetic_order": "none"}, "notes_on_the_results": {"notes": ["Miller's ratio is the powder's d over the cube of the mean linear susceptibility. The run bounds its own numerical error at 0.03 pm/V in an entry of d."]}, "run_times": {"this_property": ["r²SCAN DFPT Raman tensors and χ⁽²⁾ with their ground state (22 atoms, 12 k-points, further k-points of its own for the field's response): 5.0 min on 16 vCPUs (Intel Xeon)."]}}